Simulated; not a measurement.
{"formula": "C7H5NO5", "space_group": "P-1", "property": "Bader charges", "method": {"name": "r²SCAN+rVV10, with Bader's analysis of the density", "program": "our DFT code", "known_error": "In our tests on over 100 crystals, our DFT code's and VASP's mean charges of an element differed by 0.01 e in the median, and by about 0.3 e at most, in perchlorates, where our DFT code's match a calculation with all the electrons."}, "notes": ["Sites are numbered by element in the order of the structure's list, and are given only where an element's atoms differ by 0.05 e or more.", "A Bader charge is not an oxidation state: in a salt it's usually smaller, and in an alloy it also counts how the atoms share the space.", "Our own script averages the atoms' charges, and gives any maximum of the density on a bond between two like atoms of a non-metal or metalloid to those atoms.", "The remaining notes are on the crystal's structure and ground state.", "In a crystal of molecules, the gap in r²SCAN+rVV10 was typically 35 to 45% narrower than by G₀W₀ in our tests."], "values": {"mean_charges_e": {"C": 0.38, "H": 0.34, "O": -0.93, "N": 0.34}, "charges_of_unlike_sites_e": {"C1": 0.02, "C2": 0.28, "C3": 0.02, "C4": 0.63, "C5": 1.65, "C6": 0.02, "C7": 0.01, "H1": 0.65, "H2": 0.14, "H3": 0.13, "H4": 0.12, "H5": 0.67, "O1": -0.5, "O2": -0.51, "O3": -1.2, "O4": -1.24, "O5": -1.22}, "mean_basin_volumes_Å3": {"C": 9.0, "H": 3.9, "O": 15.8, "N": 6.7}}, "structure": {"cell": {"a": 5.031, "b": 8.6, "c": 9.19, "alpha": 61.97, "beta": 74.94, "gamma": 83.73}, "sites": [["C", "2i", 0.0637, 0.2053, 0.1983], ["C", "2i", 0.0731, 0.7085, 0.5802], ["C", "2i", 0.0989, 0.1971, 0.3471], ["C", "2i", 0.1497, 0.6911, 0.8753], ["C", "2i", 0.2478, 0.1097, 0.1171], ["C", "2i", 0.2822, 0.6044, 0.6527], ["C", "2i", 0.3209, 0.5966, 0.7985], ["H", "2i", 0.0518, 0.7424, 0.0612], ["H", "2i", 0.2606, 0.1184, 0.4047], ["H", "2i", 0.4113, 0.5286, 0.5963], ["H", "2i", 0.4808, 0.5153, 0.857], ["H", "2i", 0.4486, 0.0475, 0.8647], ["O", "2i", 0.1575, 0.194, 0.6321], ["O", "2i", 0.1949, 0.6396, 0.358], ["O", "2i", 0.1958, 0.6772, 0.0168], ["O", "2i", 0.2343, 0.1271, 0.977], ["O", "2i", 0.4238, 0.0077, 0.2018], ["N", "2i", 0.0339, 0.7181, 0.4261]], "relaxed_in": "r²SCAN+rVV10", "starting_structure": "a measured one from the Crystallography Open Database"}, "ground_state": {"method": "r²SCAN+rVV10", "program": "our DFT code", "energy_above_hull_meV_per_atom": 349, "magnetic_order": "none"}, "run_times": {"this_property": ["Our DFT code, r²SCAN+rVV10 single point with Bader charges (36 atoms, 112 k-points): 20 s on 16 vCPUs (Intel Xeon)."]}}